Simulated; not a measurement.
{"formula": "ScMgRu4Ga2", "space_group": "P4/mmm", "property": "magnetic ground state among collinear orders", "method": {"name": "r²SCAN", "program": "dft", "known_error": "On metals with no moment on V to Ni or in an f shell in our tests, it told rightly whether a magnet has a net moment or is an antiferromagnet in 4 of 7, gave moments to 7 of 18 that have no magnetic order, and made weak magnets' moments several times too large. Its competing phases and elements may have used any of our builds. Put on one zero, their energies agreed within 0.13 meV per atom in nine of ten, but about one magnetic run in fifty ended in another state."}, "notes": ["The moments are spins alone, and a site's is that within a sphere whose radius is about 0.4 of its atom's shortest bond."], "caution": "Some of these results are doubtful; see the notes after them.", "values": {"magnetic_order": "ferromagnetic", "kind_of_order_is_decided_in_this_method": false, "net_moment_μB_per_formula_unit": 1.82, "magnetisation_T": 0.18, "site_moments_μB": {"Sc": -0.04, "Ru": 0.45}, "spin_polarisation_at_fermi_level_percent": -37, "list_of_orders": [{"order": "parallel spins", "energy_meV_per_magnetic_atom": 0}, {"order": "spins opposed in none of the Ru–Ru pairs at 3.08 Å and all at 3.16 Å (0.3 μB on Ru)", "energy_meV_per_magnetic_atom": 2.3}, {"order": "no moments", "energy_meV_per_magnetic_atom": 4.2}, {"order": "spins opposed in half of the Ru–Ru pairs at 3.08 Å and all at 3.16 Å (0.2 μB on Ru)", "energy_meV_per_magnetic_atom": 5.9}]}, "structure": {"cell": {"a": 4.359, "c": 6.098}, "sites": [["Sc", "1a", 0, 0, 0], ["Mg", "1d", 0.5, 0.5, 0.5], ["Ru", "4i", 0, 0.5, 0.2588], ["Ga", "1b", 0, 0, 0.5], ["Ga", "1c", 0.5, 0.5, 0]], "relaxed_in": "r²SCAN", "starting_structure": "a calculated one from the Open Quantum Materials Database"}, "ground_state": {"method": "r²SCAN", "program": "dft", "energy_above_hull_meV_per_atom": 117}, "notes_on_the_results": {"notes": ["By their coarse meshes of k-points, the list's energies can be several meV off.", "The polarisation is averaged over about 0.1 eV, and is negative since it favours the minority spin.", "The magnetic order is undecided, since the lowest states are too close to rank with confidence. One of them has opposed spins and no net moment, and the values are for another. DFT often gives a metal weak moments that the real one lacks, so this one's may not be real.", "This is the lowest state found from 14 collinear starts. The list's distances and energies, per Ru, are from rougher runs with fewer k-points, on the structure relaxed from parallel spins. With the two compared states relaxed and with the full k-points, the best other state, which has no moments, lies 4.7 meV per Ru higher. An order that turns over less often, as with two layers up and two down, or unevenly, as with one spin in four, lies closer to parallel spins, at +3.3 meV per Ru with the full k-points, but isn't counted as the best other state.", "The ground state leaves out spin–orbit coupling, which is strong on Ru, and can change or remove the moments, and with them the order and any gap."]}}